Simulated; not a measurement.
{"formula": "CaBi3O(PO4)3", "space_group": "P2_1/m", "property": "refractive index and optical absorption", "method": {"name": "r²SCAN with spin–orbit coupling, by independent particles, with the shift that would give HSE06's gap without the coupling, and without excitons, local fields or phonons", "program": "dft", "known_error": "In our tests it missed 15 measured gaps of compounds of Tl, Pb or Bi by 0.4 eV on average, mostly too low, and eight refractive indices were 4% too high."}, "notes": ["Each transition is smeared by 0.1 eV, which limits how well an onset is placed.", "The remaining notes are on the crystal's structure and ground state.", "With spin–orbit coupling a gap in r²SCAN is usually too narrow, so it needn't be nearer the real one than the gap without."], "caution": "Some of these results are doubtful; see the notes after them.", "values": {"refractive_index_at_long_wavelengths": 1.95, "electronic_permittivity": 3.81, "refractive_index_at_589_nm": 2.02, "refractive_index_at_589_nm_by_polarisation": {"at 18° from a": 1.97, "at 26° from c": 2.02, "along b": 2.06}, "birefringence_at_long_wavelengths": 0.075, "birefringence_at_589_nm": 0.095, "abbe_number": 18, "onset_of_direct_absorption_at_1_per_μm_eV": 3.54, "onset_above_band_gap_eV": 0.65, "onset_of_direct_absorption_at_10_per_μm_eV": 4.03, "direct_absorption_at_589_nm_per_μm": 0, "efficiency_of_an_ideal_solar_cell_0.5_μm_thick_by_direct_absorption_percent": 2.5}, "structure": {"cell": {"a": 7.224, "b": 7.052, "c": 11.51, "beta": 97.96}, "sites": [["Ca", "2e", 0.3588, 0.25, 0.8182], ["Bi", "2a", 0, 0, 0], ["Bi", "2e", 0.2754, 0.25, 0.2556], ["Bi", "2e", 0.7582, 0.25, 0.4382], ["P", "2e", 0.266, 0.25, 0.5388], ["P", "2e", 0.6563, 0.25, 0.1137], ["P", "2e", 0.777, 0.25, 0.753], ["O", "2e", 0.0882, 0.25, 0.4465], ["O", "2e", 0.1678, 0.25, 0.0771], ["O", "2e", 0.4367, 0.25, 0.4693], ["O", "2e", 0.5242, 0.25, 0.0015], ["O", "2e", 0.5628, 0.25, 0.2295], ["O", "2e", 0.8415, 0.25, 0.6316], ["O", "2e", 0.9555, 0.25, 0.8482], ["O", "4f", 0.221, 0.5682, 0.8731], ["O", "4f", 0.2724, 0.0751, 0.6193], ["O", "4f", 0.3414, 0.5751, 0.2272]], "relaxed_in": "r²SCAN", "starting_structure": "a calculated one from the Alexandria database"}, "ground_state": {"method": "r²SCAN", "program": "dft", "energy_above_hull_meV_per_atom": 95, "magnetic_order": "none"}, "notes_on_the_results": {"notes": ["Every transition is moved up by 0.76 eV, which without the coupling would make the least direct gap 3.30 eV, as in HSE06. The coupling narrows r²SCAN's least direct gap by 0.36 eV, to 2.17 eV, which the shift makes 2.94 eV. It narrows r²SCAN's band gap by 0.35 eV, and the same change turns the 3.23 eV in HSE06 into 2.89 eV.", "Direct absorption that is under 1 per μm, but can still matter in a thick piece, begins at the least direct gap of 2.94 eV.", "Some polarisation reaches 1 per μm at 2.94 eV, but from 3.16 to 3.45 eV none does, and only at 3.62 eV do they all. The first polarisation lies along b and the last at 12° from c, 90° apart. In between, the strongest absorption falls back to 0.15 per μm, at 3.26 eV.", "Up to 10 eV, the mean ε₂, smoothed by 0.1 eV, has peaks of 2.7 at 5.0 eV and 3.6 at 6.5 eV.", "Sunlight (AM1.5G) offers 2.5 mA/cm² above the band gap of 2.89 eV, of which a film 500 nm thick on a mirror, with no reflection at its front, absorbs 1.1. With only the radiative loss of a perfect absorber with that gap, a film's efficiency would be 2.5%.", "Without the coupling, by the same functional and shift, absorption would reach 1 per μm at 4.04 eV, which is 0.81 eV above its band gap of 3.23 eV; the index at 589 nm would be 1.95; the Abbe number would be 27.4; a film's efficiency would be 0.4%.", "A weaker band lies below the main absorption, and the onset at 1 per μm may be either's.", "The remaining notes are on the crystal's structure and ground state.", "The ground state's band edges weren't searched for again with spin–orbit coupling, so its gap with that may be too wide.", "Without spin–orbit coupling, a wide gap in r²SCAN of an oxide of Bi is typically within about 10% of the measured edge of absorption."]}, "run_times": {"this_property": ["r²SCAN single point (40 atoms, 18 k-points): 38 s on 4 vCPUs (Intel Xeon).", "HSE06 single point with band energies (40 atoms, 18 k-points, bands at 3 k-points): 92 s on 32 vCPUs (Intel Xeon).", "r²SCAN+SOC single point with band energies (40 atoms, 18 k-points, with a search for the band edges over many further k-points): 58 s on 16 vCPUs (Intel Xeon).", "r²SCAN+SOC single point with independent-particle optics (40 atoms, 32 k-points, 256-point k-mesh for the optics, 562 bands): 14 min on 16 vCPUs (Intel Xeon).", "r²SCAN single point with independent-particle optics, 2 runs (40 atoms, 281 bands): 85 s (36 k-points, 18-point k-mesh for the optics, k·p interpolation between the k-points) and 2.4 min (32 k-points, 256-point k-mesh for the optics) on 16 vCPUs (Intel Xeon).", "Together these used 5.9 vCPU-hours."]}}